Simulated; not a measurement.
{"material": "amorphous PrScO₃ on GaN", "family": "amorphous insulators on GaN and silicon carbide", "design": {"channel": "GaN", "host": "Sc", "guest": "Pr", "share": 0.5, "nitrogen": 0}, "what": "one periodic stack of amorphous PrScO₃ and GaN(0001), with two interfaces", "formula": "Ga120Pr21Sc21H18N120O72", "method": "Quenched from the melt with the learned potential PET-MAD, and partly relaxed in r²SCAN (our DFT code) with the channel's inner planes held. The barriers use this stack's line-up, HSE06 edges for the channel, and dielectric-dependent PBE0 edges for the vibrating glass. The channel is two mirrored halves, whose backs are capped with hydrogen and face each other across a gap.", "check_against_measurements": {"summary": "Barriers for holes were compared with 18 photoemission values from three groups, mostly of simple oxides on GaN. A change of insulator within one group's values was 0.63 eV off, against 1.03 eV for predicting no change, but among the metal oxides alone it was hardly better than predicting no change. Barriers for electrons failed the same check (1.6 eV off, no better than no change), and oxynitrides, the interface's own dipole and the other properties are unchecked.", "properties": {"barrier for holes": {"bar": "missed, with an error in a change of 0.63 eV, where 0.5 was allowed and predicting no change gives 1.03", "least_change_taken_as_resolved": "0.65 eV"}}, "failed": {"barrier for electrons": "an error in a change of 1.63 eV, against a bar of 0.50 and 1.60 for predicting no change"}}, "known_limit": "Against 12 measured cases on GaN and SiC, ten of this method's conduction edges were within about 0.8 eV, as often high as low. MgO's was about 3 eV too low, and that of an oxide of Al and Ti 1.5 eV too high. So a change in the barrier for electrons between insulators was no better than predicting none. Where our DFT code holds a lanthanide's 4f shell in the core, it uses pslibrary's PAW files with an added f projector. That projector was set by agreement with VASP, so a repeat in VASP isn't wholly independent.", "caveats": ["The learned potential treated Pr as La. DFT has Pr with its 4f shell in the core, so the edges leave out any 4f levels.", "By our own rule, a cell is partly crystallised if its cations' strongest Bragg peak is over half a perfect crystal's. Glassy ones have 0.15 to 0.4 of it, and some lie between.", "The hybrid's gaps of these glasses can miss those of real films by about 2 eV either way. Silica's is 9.9 eV against a measured 8.9 (Afanas'ev and Stesmans, 2000), and MgO's barriers on GaN are 2.3 eV for holes and 0.1 for electrons, against a measured 1.2 and 2.8 (Supardan and colleagues, 2019)."], "quench_ps": 13.8, "partly_crystallised": false, "strongest_bragg_peak_of_the_cations": 0.225, "barriers_ev": {"electrons": 2.027, "holes": 0.165}, "r2scan_gap_at_one_k_point_ev": 1.926, "largest_force_left_ev_angstrom": 0.173, "structure_from_learned_potential": {"lattice_angstrom": [[9.567, 5.524, 0.0], [-9.567, 5.524, 0.0], [0.0, 0.0, 47.458]], "sites_fractional": [["Ga", 0.9981, 0.4974, 0.5916], ["Ga", 0.1657, 0.834, 0.5935], ["Ga", 0.9919, 0.9964, 0.5907], ["Ga", 0.1606, 0.3303, 0.5901], ["Ga", 0.3295, 0.6638, 0.5911], ["Ga", 0.3327, 0.1657, 0.5843], ["Ga", 0.4996, 0.5053, 0.5923], ["Ga", 0.6673, 0.8352, 0.5788], ["Ga", 0.5027, 0.9968, 0.5961], ["Ga", 0.6669, 0.3322, 0.5927], ["Ga", 0.8338, 0.6685, 0.5921], ["Ga", 0.8283, 0.1672, 0.5923], ["N", 0.1653, 0.6685, 0.5782], ["N", 0.3373, 0.9992, 0.5792], ["N", 0.163, 0.1623, 0.5775], ["N", 0.3296, 0.4969, 0.5774], ["N", 0.4969, 0.8327, 0.5773], ["N", 0.4998, 0.3366, 0.5788], ["N", 0.6678, 0.6665, 0.5766], ["N", 0.8326, 0.0047, 0.5754], ["N", 0.6604, 0.163, 0.5786], ["N", 0.83, 0.5006, 0.5779], ["N", 0.0002, 0.8339, 0.5781], ["N", 0.9952, 0.3297, 0.5771], ["Ga", 0.1655, 0.6664, 0.537], ["Ga", 0.3339, 0.9975, 0.5367], ["Ga", 0.1651, 0.1665, 0.5357], ["Ga", 0.3329, 0.4998, 0.5365], ["Ga", 0.4958, 0.8337, 0.5355], ["Ga", 0.5023, 0.3354, 0.5364], ["Ga", 0.6673, 0.6632, 0.5351], ["Ga", 0.8366, 0.0043, 0.5346], ["Ga", 0.6656, 0.1658, 0.5375], ["Ga", 0.8333, 0.4998, 0.537], ["Ga", 0.0003, 0.8328, 0.5369], ["Ga", 0.999, 0.3332, 0.5364], ["N", 0.0, 0.5, 0.523], ["N", 0.1667, 0.8333, 0.523], ["N", 0.0, 0.0, 0.523], ["N", 0.1667, 0.3333, 0.523], ["N", 0.3333, 0.6667, 0.523], ["N", 0.3333, 0.1667, 0.523], ["N", 0.5, 0.5, 0.523], ["N", 0.6667, 0.8333, 0.523], ["N", 0.5, 0.0, 0.523], ["N", 0.6667, 0.3333, 0.523], ["N", 0.8333, 0.6667, 0.523], ["N", 0.8333, 0.1667, 0.523], ["Ga", 0.0, 0.5, 0.4818], ["Ga", 0.1667, 0.8333, 0.4818], ["Ga", 0.0, 0.0, 0.4818], ["Ga", 0.1667, 0.3333, 0.4818], ["Ga", 0.3333, 0.6667, 0.4818], ["Ga", 0.3333, 0.1667, 0.4818], ["Ga", 0.5, 0.5, 0.4818], ["Ga", 0.6667, 0.8333, 0.4818], ["Ga", 0.5, 0.0, 0.4818], ["Ga", 0.6667, 0.3333, 0.4818], ["Ga", 0.8333, 0.6667, 0.4818], ["Ga", 0.8333, 0.1667, 0.4818], ["N", 0.1667, 0.6667, 0.4683], ["N", 0.3333, 1.0, 0.4683], ["N", 0.1667, 0.1667, 0.4683], ["N", 0.3333, 0.5, 0.4683], ["N", 0.5, 0.8333, 0.4683], ["N", 0.5, 0.3333, 0.4683], ["N", 0.6667, 0.6667, 0.4683], ["N", 0.8333, 1.0, 0.4683], ["N", 0.6667, 0.1667, 0.4683], ["N", 0.8333, 0.5, 0.4683], ["N", 0.0, 0.8333, 0.4683], ["N", 1.0, 0.3333, 0.4683], ["Ga", 0.1667, 0.6667, 0.427], ["Ga", 0.3333, 1.0, 0.427], ["Ga", 0.1667, 0.1667, 0.427], ["Ga", 0.3333, 0.5, 0.427], ["Ga", 0.5, 0.8333, 0.427], ["Ga", 0.5, 0.3333, 0.427], ["Ga", 0.6667, 0.6667, 0.427], ["Ga", 0.8333, 1.0, 0.427], ["Ga", 0.6667, 0.1667, 0.427], ["Ga", 0.8333, 0.5, 0.427], ["Ga", 0.0, 0.8333, 0.427], ["Ga", 1.0, 0.3333, 0.427], ["N", 0.0, 0.5, 0.4135], ["N", 0.1667, 0.8333, 0.4135], ["N", 0.0, 0.0, 0.4135], ["N", 0.1667, 0.3333, 0.4135], ["N", 0.3333, 0.6667, 0.4135], ["N", 0.3333, 0.1667, 0.4135], ["N", 0.5, 0.5, 0.4135], ["N", 0.6667, 0.8333, 0.4135], ["N", 0.5, 0.0, 0.4135], ["N", 0.6667, 0.3333, 0.4135], ["N", 0.8333, 0.6667, 0.4135], ["N", 0.8333, 0.1667, 0.4135], ["Ga", 0.0, 0.5, 0.3723], ["Ga", 0.1667, 0.8333, 0.3723], ["Ga", 0.0, 0.0, 0.3723], ["Ga", 0.1667, 0.3333, 0.3723], ["Ga", 0.3333, 0.6667, 0.3723], ["Ga", 0.3333, 0.1667, 0.3723], ["Ga", 0.5, 0.5, 0.3723], ["Ga", 0.6667, 0.8333, 0.3723], ["Ga", 0.5, 0.0, 0.3723], ["Ga", 0.6667, 0.3333, 0.3723], ["Ga", 0.8333, 0.6667, 0.3723], ["Ga", 0.8333, 0.1667, 0.3723], ["N", 0.1667, 0.6667, 0.3588], ["N", 0.3333, 1.0, 0.3588], ["N", 0.1667, 0.1667, 0.3588], ["N", 0.3333, 0.5, 0.3588], ["N", 0.5, 0.8333, 0.3588], ["N", 0.5, 0.3333, 0.3588], ["N", 0.6667, 0.6667, 0.3588], ["N", 0.8333, 1.0, 0.3588], ["N", 0.6667, 0.1667, 0.3588], ["N", 0.8333, 0.5, 0.3588], ["N", 0.0, 0.8333, 0.3588], ["N", 1.0, 0.3333, 0.3588], ["H", 0.3333, 1.0, 0.3373], ["H", 0.1667, 0.1667, 0.3373], ["H", 0.3333, 0.5, 0.3373], ["H", 0.5, 0.8333, 0.3373], ["H", 0.6667, 0.6667, 0.3373], ["H", 0.6667, 0.1667, 0.3373], ["H", 0.8333, 0.5, 0.3373], ["H", 0.0, 0.8333, 0.3373], ["H", 1.0, 0.3333, 0.3373], ["Ga", 0.997, 0.4978, 0.9987], ["Ga", 0.1709, 0.8316, 0.9983], ["Ga", 0.0004, 0.9974, 0.9993], ["Ga", 0.1742, 0.3403, 0.9993], ["Ga", 0.3364, 0.6708, 0.9972], ["Ga", 0.3366, 0.1639, 0.0089], ["Ga", 0.5058, 0.4941, 0.9981], ["Ga", 0.6671, 0.831, 0.999], ["Ga", 0.5102, 0.0215, 0.0013], ["Ga", 0.6501, 0.3099, 0.9994], ["Ga", 0.8298, 0.662, 0.0072], ["Ga", 0.8378, 0.161, 0.9994], ["N", 0.1663, 0.6638, 0.0125], ["N", 0.3323, 0.995, 0.0152], ["N", 0.1686, 0.1668, 0.0134], ["N", 0.3431, 0.5061, 0.0122], ["N", 0.5028, 0.843, 0.0113], ["N", 0.5011, 0.3314, 0.0156], ["N", 0.664, 0.663, 0.0144], ["N", 0.8354, 0.9945, 0.0138], ["N", 0.6809, 0.1691, 0.0161], ["N", 0.8224, 0.4888, 0.0119], ["N", 0.0016, 0.8292, 0.0128], ["N", 0.0036, 0.3335, 0.0126], ["Ga", 0.1672, 0.6659, 0.0538], ["Ga", 0.3332, 0.997, 0.0563], ["Ga", 0.165, 0.1673, 0.0554], ["Ga", 0.3349, 0.5015, 0.0537], ["Ga", 0.5002, 0.8343, 0.0536], ["Ga", 0.5026, 0.336, 0.0563], ["Ga", 0.6645, 0.6665, 0.0555], ["Ga", 0.833, 0.9994, 0.0545], ["Ga", 0.6689, 0.1669, 0.056], ["Ga", 0.8323, 0.4964, 0.0548], ["Ga", 0.0021, 0.8347, 0.055], ["Ga", 1.0, 0.333, 0.054], ["N", 0.0, 0.5, 0.0682], ["N", 0.1667, 0.8333, 0.0682], ["N", 0.0, 0.0, 0.0682], ["N", 0.1667, 0.3333, 0.0682], ["N", 0.3333, 0.6667, 0.0682], ["N", 0.3333, 0.1667, 0.0682], ["N", 0.5, 0.5, 0.0682], ["N", 0.6667, 0.8333, 0.0682], ["N", 0.5, 0.0, 0.0682], ["N", 0.6667, 0.3333, 0.0682], ["N", 0.8333, 0.6667, 0.0682], ["N", 0.8333, 0.1667, 0.0682], ["Ga", 0.0, 0.5, 0.1094], ["Ga", 0.1667, 0.8333, 0.1094], ["Ga", 0.0, 0.0, 0.1094], ["Ga", 0.1667, 0.3333, 0.1094], ["Ga", 0.3333, 0.6667, 0.1094], ["Ga", 0.3333, 0.1667, 0.1094], ["Ga", 0.5, 0.5, 0.1094], ["Ga", 0.6667, 0.8333, 0.1094], ["Ga", 0.5, 0.0, 0.1094], ["Ga", 0.6667, 0.3333, 0.1094], ["Ga", 0.8333, 0.6667, 0.1094], ["Ga", 0.8333, 0.1667, 0.1094], ["N", 0.1667, 0.6667, 0.1229], ["N", 0.3333, 1.0, 0.1229], ["N", 0.1667, 0.1667, 0.1229], ["N", 0.3333, 0.5, 0.1229], ["N", 0.5, 0.8333, 0.1229], ["N", 0.5, 0.3333, 0.1229], ["N", 0.6667, 0.6667, 0.1229], ["N", 0.8333, 1.0, 0.1229], ["N", 0.6667, 0.1667, 0.1229], ["N", 0.8333, 0.5, 0.1229], ["N", 0.0, 0.8333, 0.1229], ["N", 1.0, 0.3333, 0.1229], ["Ga", 0.1667, 0.6667, 0.1642], ["Ga", 0.3333, 1.0, 0.1642], ["Ga", 0.1667, 0.1667, 0.1642], ["Ga", 0.3333, 0.5, 0.1642], ["Ga", 0.5, 0.8333, 0.1642], ["Ga", 0.5, 0.3333, 0.1642], ["Ga", 0.6667, 0.6667, 0.1642], ["Ga", 0.8333, 1.0, 0.1642], ["Ga", 0.6667, 0.1667, 0.1642], ["Ga", 0.8333, 0.5, 0.1642], ["Ga", 0.0, 0.8333, 0.1642], ["Ga", 1.0, 0.3333, 0.1642], ["N", 0.0, 0.5, 0.1777], ["N", 0.1667, 0.8333, 0.1777], ["N", 0.0, 0.0, 0.1777], ["N", 0.1667, 0.3333, 0.1777], ["N", 0.3333, 0.6667, 0.1777], ["N", 0.3333, 0.1667, 0.1777], ["N", 0.5, 0.5, 0.1777], ["N", 0.6667, 0.8333, 0.1777], ["N", 0.5, 0.0, 0.1777], ["N", 0.6667, 0.3333, 0.1777], ["N", 0.8333, 0.6667, 0.1777], ["N", 0.8333, 0.1667, 0.1777], ["Ga", 0.0, 0.5, 0.2189], ["Ga", 0.1667, 0.8333, 0.2189], ["Ga", 0.0, 0.0, 0.2189], ["Ga", 0.1667, 0.3333, 0.2189], ["Ga", 0.3333, 0.6667, 0.2189], ["Ga", 0.3333, 0.1667, 0.2189], ["Ga", 0.5, 0.5, 0.2189], ["Ga", 0.6667, 0.8333, 0.2189], ["Ga", 0.5, 0.0, 0.2189], ["Ga", 0.6667, 0.3333, 0.2189], ["Ga", 0.8333, 0.6667, 0.2189], ["Ga", 0.8333, 0.1667, 0.2189], ["N", 0.1667, 0.6667, 0.2324], ["N", 0.3333, 1.0, 0.2324], ["N", 0.1667, 0.1667, 0.2324], ["N", 0.3333, 0.5, 0.2324], ["N", 0.5, 0.8333, 0.2324], ["N", 0.5, 0.3333, 0.2324], ["N", 0.6667, 0.6667, 0.2324], ["N", 0.8333, 1.0, 0.2324], ["N", 0.6667, 0.1667, 0.2324], ["N", 0.8333, 0.5, 0.2324], ["N", 0.0, 0.8333, 0.2324], ["N", 1.0, 0.3333, 0.2324], ["H", 0.3333, 1.0, 0.2539], ["H", 0.1667, 0.1667, 0.2539], ["H", 0.3333, 0.5, 0.2539], ["H", 0.5, 0.8333, 0.2539], ["H", 0.6667, 0.6667, 0.2539], ["H", 0.6667, 0.1667, 0.2539], ["H", 0.8333, 0.5, 0.2539], ["H", 0.0, 0.8333, 0.2539], ["H", 1.0, 0.3333, 0.2539], ["O", 0.1985, 0.8557, 0.9604], ["Pr", 0.9342, 0.8599, 0.7551], ["Sc", 0.3475, 0.5184, 0.7081], ["O", 0.8272, 0.138, 0.9613], ["Sc", 0.5952, 0.4097, 0.8345], ["O", 0.3717, 0.8614, 0.7139], ["Pr", 0.9906, 0.3239, 0.9342], ["O", 0.8668, 0.9069, 0.7997], ["O", 0.1784, 0.8613, 0.6317], ["O", 0.8522, 0.2026, 0.7536], ["O", 0.2739, 0.8259, 0.791], ["O", 0.1691, 0.9656, 0.8206], ["O", 0.0973, 0.2036, 0.9099], ["Pr", 0.6252, 0.8015, 0.6451], ["Sc", 0.2396, 0.346, 0.883], ["O", 0.3977, 0.3633, 0.9098], ["O", 0.4627, 0.1834, 0.6993], ["O", 0.0467, 0.4627, 0.784], ["Pr", 0.0368, 0.0847, 0.8324], ["O", 0.4308, 0.6752, 0.7385], ["O", 0.3296, 0.5574, 0.8923], ["Sc", 0.0299, 0.4419, 0.6979], ["O", 0.4814, 0.6975, 0.6814], ["Pr", 0.0244, 0.685, 0.9286], ["O", 0.6551, 0.5576, 0.8023], ["O", 0.5074, 0.5475, 0.6294], ["O", 0.116, 0.2634, 0.7991], ["O", 0.7876, 0.5023, 0.8999], ["O", 0.9139, 0.2427, 0.6854], ["Sc", 0.0839, 0.7536, 0.8177], ["O", 0.7521, 0.4371, 0.6872], ["O", 0.7452, 0.3703, 0.8205], ["Pr", 0.8616, 0.3623, 0.8665], ["O", 0.4248, 0.4102, 0.7334], ["O", 0.4685, 0.9618, 0.845], ["O", 0.5334, 0.0427, 0.787], ["O", 0.3395, 0.5981, 0.7948], ["Sc", 0.7259, 0.7425, 0.8262], ["O", 0.8236, 0.8769, 0.8599], ["Pr", 0.2347, 0.1742, 0.9412], ["O", 0.2393, 0.2009, 0.8581], ["O", 0.5129, 0.9675, 0.6346], ["Pr", 0.2712, 0.7636, 0.6642], ["O", 0.5839, 0.2567, 0.8665], ["O", 0.8105, 0.1787, 0.8956], ["O", 0.2411, 0.7948, 0.9002], ["O", 0.9491, 0.6872, 0.8494], ["O", 0.727, 0.8917, 0.7421], ["O", 0.9459, 0.9883, 0.6277], ["Pr", 0.7282, 0.0111, 0.7841], ["O", 0.2089, 0.5339, 0.6783], ["Sc", 0.9868, 0.1662, 0.6512], ["Sc", 0.3949, 0.788, 0.8168], ["Sc", 0.1628, 0.4585, 0.8153], ["O", 0.0351, 0.5054, 0.9007], ["Sc", 0.3351, 0.0387, 0.7908], ["O", 0.5918, 0.8097, 0.8184], ["Sc", 0.8942, 0.6179, 0.7098], ["O", 0.3886, 0.0993, 0.9145], ["O", 0.9869, 0.8267, 0.7103], ["O", 0.207, 0.6639, 0.8366], ["O", 0.5303, 0.4589, 0.9613], ["O", 0.5743, 0.8546, 0.9116], ["Pr", 0.24, 0.1766, 0.712], ["O", 0.8893, 0.7868, 0.9154], ["O", 0.0156, 0.6381, 0.6756], ["O", 0.6708, 0.7952, 0.9619], ["Sc", 0.5897, 0.3856, 0.7167], ["Pr", 0.6623, 0.1666, 0.6651], ["O", 0.1876, 0.3418, 0.961], ["Sc", 0.8431, 0.5116, 0.6476], ["Pr", 0.6685, 0.9638, 0.8687], ["Pr", 0.2144, 0.6702, 0.7537], ["O", 0.1589, 0.4241, 0.7291], ["O", 0.8302, 0.6758, 0.6312], ["Pr", 0.4728, 0.61, 0.932], ["O", 0.9743, 0.5006, 0.9607], ["O", 0.1549, 0.3145, 0.6287], ["Pr", 0.0091, 0.8713, 0.6604], ["O", 0.3465, 0.6682, 0.6293], ["O", 0.1074, 0.3857, 0.8552], ["Sc", 0.8421, 0.0808, 0.7163], ["O", 0.9904, 0.5382, 0.7307], ["O", 0.9857, 0.4871, 0.6292], ["O", 0.0789, 0.093, 0.677], ["O", 0.9838, 0.6992, 0.7808], ["Sc", 0.0517, 0.2895, 0.761], ["O", 0.3514, 0.6903, 0.9587], ["O", 0.7726, 0.1311, 0.8307], ["Sc", 0.4831, 0.0806, 0.7316], ["Pr", 0.5832, 0.3331, 0.9192], ["Sc", 0.8201, 0.681, 0.8789], ["Pr", 0.5146, 0.5706, 0.7688], ["Sc", 0.318, 0.4772, 0.648], ["O", 0.6742, 0.331, 0.6311], ["Pr", 0.8295, 0.9517, 0.9315], ["O", 0.0205, 0.0089, 0.9613], ["O", 0.5332, 0.1618, 0.9717], ["O", 0.7361, 0.5789, 0.738], ["Sc", 0.2064, 0.6213, 0.8787], ["Sc", 0.6026, 0.1563, 0.8239], ["O", 0.0258, 0.1095, 0.7392], ["Pr", 0.8197, 0.4488, 0.7731], ["O", 0.3398, 0.3795, 0.6806], ["O", 0.4495, 0.2095, 0.8168], ["O", 0.6419, 0.0609, 0.713], ["O", 0.8145, 0.1455, 0.6304], ["Pr", 0.4093, 0.9104, 0.9344], ["O", 0.7427, 0.9357, 0.6815], ["O", 0.6384, 0.5825, 0.8574], ["Pr", 0.3401, 0.0659, 0.866], ["O", 0.2993, 0.0566, 0.7512], ["O", 0.6181, 0.2852, 0.7468], ["Sc", 0.5548, 0.8436, 0.7132]]}, "structure_after_r2scan": {"lattice_angstrom": [[9.567, 5.524, 0.0], [-9.567, 5.524, 0.0], [0.0, 0.0, 47.458]], "sites_fractional": [["Ga", 0.9997, 0.501, 0.5926], ["Ga", 0.1662, 0.8358, 0.5931], ["Ga", 0.9936, 0.998, 0.5916], ["Ga", 0.1643, 0.3319, 0.5915], ["Ga", 0.3308, 0.6609, 0.5907], ["Ga", 0.3333, 0.1655, 0.5852], ["Ga", 0.4995, 0.5027, 0.5928], ["Ga", 0.669, 0.8361, 0.5794], ["Ga", 0.5047, 0.9963, 0.5946], ["Ga", 0.6682, 0.3308, 0.5939], ["Ga", 0.8343, 0.6703, 0.5926], ["Ga", 0.8302, 0.1687, 0.5933], ["N", 0.1682, 0.6703, 0.5782], ["N", 0.3386, 0.9999, 0.5787], ["N", 0.1643, 0.1633, 0.5778], ["N", 0.3314, 0.4953, 0.577], ["N", 0.4975, 0.8307, 0.5767], ["N", 0.5014, 0.3352, 0.5791], ["N", 0.6674, 0.6664, 0.5769], ["N", 0.8339, 0.0059, 0.5759], ["N", 0.6634, 0.1642, 0.5784], ["N", 0.8301, 0.5009, 0.5784], ["N", 0.0001, 0.8352, 0.578], ["N", 0.9983, 0.3328, 0.5781], ["Ga", 0.1658, 0.6667, 0.5373], ["Ga", 0.3341, 0.998, 0.5368], ["Ga", 0.1652, 0.1667, 0.5362], ["Ga", 0.3328, 0.4991, 0.5367], ["Ga", 0.4962, 0.8332, 0.5355], ["Ga", 0.5026, 0.3352, 0.5369], ["Ga", 0.6672, 0.6632, 0.5356], ["Ga", 0.8368, 0.0048, 0.5352], ["Ga", 0.6663, 0.1664, 0.5376], ["Ga", 0.8332, 0.4998, 0.5376], ["Ga", 0.0001, 0.8331, 0.5372], ["Ga", 0.9995, 0.3338, 0.5373], ["N", 0.0, 0.5, 0.523], ["N", 0.1667, 0.8333, 0.523], ["N", 0.0, 0.0, 0.523], ["N", 0.1667, 0.3333, 0.523], ["N", 0.3333, 0.6667, 0.523], ["N", 0.3333, 0.1667, 0.523], ["N", 0.5, 0.5, 0.523], ["N", 0.6667, 0.8333, 0.523], ["N", 0.5, 0.0, 0.523], ["N", 0.6667, 0.3333, 0.523], ["N", 0.8333, 0.6667, 0.523], ["N", 0.8333, 0.1667, 0.523], ["Ga", 0.0, 0.5, 0.4818], ["Ga", 0.1667, 0.8333, 0.4818], ["Ga", 0.0, 0.0, 0.4818], ["Ga", 0.1667, 0.3333, 0.4818], ["Ga", 0.3333, 0.6667, 0.4818], ["Ga", 0.3333, 0.1667, 0.4818], ["Ga", 0.5, 0.5, 0.4818], ["Ga", 0.6667, 0.8333, 0.4818], ["Ga", 0.5, 0.0, 0.4818], ["Ga", 0.6667, 0.3333, 0.4818], ["Ga", 0.8333, 0.6667, 0.4818], ["Ga", 0.8333, 0.1667, 0.4818], ["N", 0.1667, 0.6667, 0.4683], ["N", 0.3333, 1.0, 0.4683], ["N", 0.1667, 0.1667, 0.4683], ["N", 0.3333, 0.5, 0.4683], ["N", 0.5, 0.8333, 0.4683], ["N", 0.5, 0.3333, 0.4683], ["N", 0.6667, 0.6667, 0.4683], ["N", 0.8333, 1.0, 0.4683], ["N", 0.6667, 0.1667, 0.4683], ["N", 0.8333, 0.5, 0.4683], ["N", 0.0, 0.8333, 0.4683], ["N", 1.0, 0.3333, 0.4683], ["Ga", 0.1667, 0.6667, 0.427], ["Ga", 0.3333, 1.0, 0.427], ["Ga", 0.1667, 0.1667, 0.427], ["Ga", 0.3333, 0.5, 0.427], ["Ga", 0.5, 0.8333, 0.427], ["Ga", 0.5, 0.3333, 0.427], ["Ga", 0.6667, 0.6667, 0.427], ["Ga", 0.8333, 1.0, 0.427], ["Ga", 0.6667, 0.1667, 0.427], ["Ga", 0.8333, 0.5, 0.427], ["Ga", 0.0, 0.8333, 0.427], ["Ga", 1.0, 0.3333, 0.427], ["N", 0.0, 0.5, 0.4135], ["N", 0.1667, 0.8333, 0.4135], ["N", 0.0, 0.0, 0.4135], ["N", 0.1667, 0.3333, 0.4135], ["N", 0.3333, 0.6667, 0.4135], ["N", 0.3333, 0.1667, 0.4135], ["N", 0.5, 0.5, 0.4135], ["N", 0.6667, 0.8333, 0.4135], ["N", 0.5, 0.0, 0.4135], ["N", 0.6667, 0.3333, 0.4135], ["N", 0.8333, 0.6667, 0.4135], ["N", 0.8333, 0.1667, 0.4135], ["Ga", 0.0, 0.5, 0.3723], ["Ga", 0.1667, 0.8333, 0.3723], ["Ga", 0.0, 0.0, 0.3723], ["Ga", 0.1667, 0.3333, 0.3723], ["Ga", 0.3333, 0.6667, 0.3723], ["Ga", 0.3333, 0.1667, 0.3723], ["Ga", 0.5, 0.5, 0.3723], ["Ga", 0.6667, 0.8333, 0.3723], ["Ga", 0.5, 0.0, 0.3723], ["Ga", 0.6667, 0.3333, 0.3723], ["Ga", 0.8333, 0.6667, 0.3723], ["Ga", 0.8333, 0.1667, 0.3723], ["N", 0.1667, 0.6667, 0.3588], ["N", 0.3333, 1.0, 0.3588], ["N", 0.1667, 0.1667, 0.3588], ["N", 0.3333, 0.5, 0.3588], ["N", 0.5, 0.8333, 0.3588], ["N", 0.5, 0.3333, 0.3588], ["N", 0.6667, 0.6667, 0.3588], ["N", 0.8333, 1.0, 0.3588], ["N", 0.6667, 0.1667, 0.3588], ["N", 0.8333, 0.5, 0.3588], ["N", 0.0, 0.8333, 0.3588], ["N", 1.0, 0.3333, 0.3588], ["H", 0.3333, 1.0, 0.3373], ["H", 0.1667, 0.1667, 0.3373], ["H", 0.3333, 0.5, 0.3373], ["H", 0.5, 0.8333, 0.3373], ["H", 0.6667, 0.6667, 0.3373], ["H", 0.6667, 0.1667, 0.3373], ["H", 0.8333, 0.5, 0.3373], ["H", 0.0, 0.8333, 0.3373], ["H", 1.0, 0.3333, 0.3373], ["Ga", 0.996, 0.498, 0.9988], ["Ga", 0.1669, 0.8304, 0.9985], ["Ga", 0.0007, 0.9996, 0.9987], ["Ga", 0.1742, 0.3392, 0.9985], ["Ga", 0.3341, 0.6713, 0.9977], ["Ga", 0.3513, 0.1647, 0.003], ["Ga", 0.5056, 0.4968, 0.998], ["Ga", 0.6674, 0.8322, 0.9985], ["Ga", 0.5045, 0.016, 0.0026], ["Ga", 0.6508, 0.3166, 0.0009], ["Ga", 0.8288, 0.6635, 0.0068], ["Ga", 0.8358, 0.1617, 0.9991], ["N", 0.1641, 0.6635, 0.0128], ["N", 0.3289, 0.9915, 0.0156], ["N", 0.1766, 0.1674, 0.0115], ["N", 0.3415, 0.5066, 0.0121], ["N", 0.5026, 0.8417, 0.0119], ["N", 0.5014, 0.3363, 0.016], ["N", 0.6638, 0.6651, 0.0144], ["N", 0.835, 0.9965, 0.0137], ["N", 0.6766, 0.1691, 0.0153], ["N", 0.8236, 0.4916, 0.0128], ["N", 0.9997, 0.8307, 0.0129], ["N", 0.0028, 0.333, 0.0125], ["Ga", 0.1669, 0.6663, 0.0538], ["Ga", 0.3323, 0.9983, 0.0559], ["Ga", 0.1681, 0.1675, 0.0537], ["Ga", 0.3346, 0.5012, 0.0534], ["Ga", 0.5002, 0.8341, 0.0537], ["Ga", 0.5005, 0.3349, 0.056], ["Ga", 0.6642, 0.6663, 0.0552], ["Ga", 0.8331, 0.9995, 0.0542], ["Ga", 0.6687, 0.1671, 0.0556], ["Ga", 0.8323, 0.4972, 0.0549], ["Ga", 0.0019, 0.835, 0.0547], ["Ga", 0.0004, 0.333, 0.0537], ["N", 0.0, 0.5, 0.0682], ["N", 0.1667, 0.8333, 0.0682], ["N", 0.0, 0.0, 0.0682], ["N", 0.1667, 0.3333, 0.0682], ["N", 0.3333, 0.6667, 0.0682], ["N", 0.3333, 0.1667, 0.0682], ["N", 0.5, 0.5, 0.0682], ["N", 0.6667, 0.8333, 0.0682], ["N", 0.5, 0.0, 0.0682], ["N", 0.6667, 0.3333, 0.0682], ["N", 0.8333, 0.6667, 0.0682], ["N", 0.8333, 0.1667, 0.0682], ["Ga", 0.0, 0.5, 0.1094], ["Ga", 0.1667, 0.8333, 0.1094], ["Ga", 0.0, 0.0, 0.1094], ["Ga", 0.1667, 0.3333, 0.1094], ["Ga", 0.3333, 0.6667, 0.1094], ["Ga", 0.3333, 0.1667, 0.1094], ["Ga", 0.5, 0.5, 0.1094], ["Ga", 0.6667, 0.8333, 0.1094], ["Ga", 0.5, 0.0, 0.1094], ["Ga", 0.6667, 0.3333, 0.1094], ["Ga", 0.8333, 0.6667, 0.1094], ["Ga", 0.8333, 0.1667, 0.1094], ["N", 0.1667, 0.6667, 0.1229], ["N", 0.3333, 1.0, 0.1229], ["N", 0.1667, 0.1667, 0.1229], ["N", 0.3333, 0.5, 0.1229], ["N", 0.5, 0.8333, 0.1229], ["N", 0.5, 0.3333, 0.1229], ["N", 0.6667, 0.6667, 0.1229], ["N", 0.8333, 1.0, 0.1229], ["N", 0.6667, 0.1667, 0.1229], ["N", 0.8333, 0.5, 0.1229], ["N", 0.0, 0.8333, 0.1229], ["N", 1.0, 0.3333, 0.1229], ["Ga", 0.1667, 0.6667, 0.1642], ["Ga", 0.3333, 1.0, 0.1642], ["Ga", 0.1667, 0.1667, 0.1642], ["Ga", 0.3333, 0.5, 0.1642], ["Ga", 0.5, 0.8333, 0.1642], ["Ga", 0.5, 0.3333, 0.1642], ["Ga", 0.6667, 0.6667, 0.1642], ["Ga", 0.8333, 1.0, 0.1642], ["Ga", 0.6667, 0.1667, 0.1642], ["Ga", 0.8333, 0.5, 0.1642], ["Ga", 0.0, 0.8333, 0.1642], ["Ga", 1.0, 0.3333, 0.1642], ["N", 0.0, 0.5, 0.1777], ["N", 0.1667, 0.8333, 0.1777], ["N", 0.0, 0.0, 0.1777], ["N", 0.1667, 0.3333, 0.1777], ["N", 0.3333, 0.6667, 0.1777], ["N", 0.3333, 0.1667, 0.1777], ["N", 0.5, 0.5, 0.1777], ["N", 0.6667, 0.8333, 0.1777], ["N", 0.5, 0.0, 0.1777], ["N", 0.6667, 0.3333, 0.1777], ["N", 0.8333, 0.6667, 0.1777], ["N", 0.8333, 0.1667, 0.1777], ["Ga", 0.0, 0.5, 0.2189], ["Ga", 0.1667, 0.8333, 0.2189], ["Ga", 0.0, 0.0, 0.2189], ["Ga", 0.1667, 0.3333, 0.2189], ["Ga", 0.3333, 0.6667, 0.2189], ["Ga", 0.3333, 0.1667, 0.2189], ["Ga", 0.5, 0.5, 0.2189], ["Ga", 0.6667, 0.8333, 0.2189], ["Ga", 0.5, 0.0, 0.2189], ["Ga", 0.6667, 0.3333, 0.2189], ["Ga", 0.8333, 0.6667, 0.2189], ["Ga", 0.8333, 0.1667, 0.2189], ["N", 0.1667, 0.6667, 0.2324], ["N", 0.3333, 1.0, 0.2324], ["N", 0.1667, 0.1667, 0.2324], ["N", 0.3333, 0.5, 0.2324], ["N", 0.5, 0.8333, 0.2324], ["N", 0.5, 0.3333, 0.2324], ["N", 0.6667, 0.6667, 0.2324], ["N", 0.8333, 1.0, 0.2324], ["N", 0.6667, 0.1667, 0.2324], ["N", 0.8333, 0.5, 0.2324], ["N", 0.0, 0.8333, 0.2324], ["N", 1.0, 0.3333, 0.2324], ["H", 0.3333, 1.0, 0.2539], ["H", 0.1667, 0.1667, 0.2539], ["H", 0.3333, 0.5, 0.2539], ["H", 0.5, 0.8333, 0.2539], ["H", 0.6667, 0.6667, 0.2539], ["H", 0.6667, 0.1667, 0.2539], ["H", 0.8333, 0.5, 0.2539], ["H", 0.0, 0.8333, 0.2539], ["H", 1.0, 0.3333, 0.2539], ["O", 0.1824, 0.8529, 0.9605], ["Pr", 0.9179, 0.8631, 0.755], ["Sc", 0.3295, 0.5163, 0.7117], ["O", 0.8156, 0.1424, 0.9611], ["Sc", 0.5806, 0.4198, 0.8342], ["O", 0.355, 0.8559, 0.6967], ["Pr", 0.9821, 0.3256, 0.9343], ["O", 0.8596, 0.914, 0.8013], ["O", 0.178, 0.8691, 0.6308], ["O", 0.8348, 0.1956, 0.7537], ["O", 0.275, 0.837, 0.7922], ["O", 0.1642, 0.9738, 0.8233], ["O", 0.0776, 0.2015, 0.9086], ["Pr", 0.601, 0.788, 0.6453], ["Sc", 0.2284, 0.3524, 0.8833], ["O", 0.3838, 0.3709, 0.9107], ["O", 0.4583, 0.2013, 0.7038], ["O", 0.0208, 0.4596, 0.786], ["Pr", 0.0205, 0.0776, 0.8354], ["O", 0.3971, 0.6885, 0.7379], ["O", 0.3156, 0.5638, 0.8934], ["Sc", 0.0122, 0.4266, 0.7025], ["O", 0.463, 0.6694, 0.6813], ["Pr", 0.0043, 0.6806, 0.9285], ["O", 0.6467, 0.5656, 0.802], ["O", 0.5095, 0.5344, 0.6302], ["O", 0.08, 0.2537, 0.8024], ["O", 0.778, 0.5124, 0.8993], ["O", 0.8917, 0.2323, 0.6875], ["Sc", 0.0735, 0.7651, 0.8187], ["O", 0.7305, 0.4685, 0.687], ["O", 0.7352, 0.3829, 0.8222], ["Pr", 0.8398, 0.3565, 0.8681], ["O", 0.4211, 0.4372, 0.7383], ["O", 0.4578, 0.9683, 0.8433], ["O", 0.5382, 0.08, 0.7846], ["O", 0.3147, 0.595, 0.7956], ["Sc", 0.7235, 0.7481, 0.8268], ["O", 0.8032, 0.8865, 0.8618], ["Pr", 0.213, 0.1671, 0.9389], ["O", 0.2331, 0.2128, 0.8586], ["O", 0.5232, 0.9624, 0.6318], ["Pr", 0.2292, 0.7215, 0.6598], ["O", 0.5762, 0.2622, 0.8682], ["O", 0.7943, 0.1725, 0.8975], ["O", 0.2143, 0.7894, 0.8998], ["O", 0.9089, 0.7119, 0.8435], ["O", 0.705, 0.8814, 0.7455], ["O", 0.9526, 0.9989, 0.6285], ["Pr", 0.7189, 0.0155, 0.7868], ["O", 0.1821, 0.4993, 0.6792], ["Sc", 0.993, 0.1761, 0.6527], ["Sc", 0.3759, 0.78, 0.8182], ["Sc", 0.1395, 0.4533, 0.8165], ["O", 0.0137, 0.5016, 0.9019], ["Sc", 0.3281, 0.0446, 0.7926], ["O", 0.5774, 0.8072, 0.8156], ["Sc", 0.8817, 0.6281, 0.7106], ["O", 0.3742, 0.1034, 0.9152], ["O", 0.9831, 0.8392, 0.71], ["O", 0.1813, 0.6657, 0.8373], ["O", 0.5332, 0.4683, 0.961], ["O", 0.5597, 0.857, 0.9123], ["Pr", 0.2311, 0.1707, 0.7154], ["O", 0.8855, 0.7977, 0.9144], ["O", 0.9974, 0.6457, 0.6757], ["O", 0.6648, 0.7956, 0.9615], ["Sc", 0.564, 0.4056, 0.7138], ["Pr", 0.6508, 0.1416, 0.6657], ["O", 0.1821, 0.3463, 0.9602], ["Sc", 0.8327, 0.5172, 0.6487], ["Pr", 0.65, 0.9691, 0.8689], ["Pr", 0.1816, 0.6532, 0.7588], ["O", 0.1399, 0.4208, 0.7326], ["O", 0.8282, 0.6839, 0.6312], ["Pr", 0.4623, 0.6146, 0.9325], ["O", 0.9632, 0.5001, 0.9614], ["O", 0.1666, 0.318, 0.6299], ["Pr", 0.0136, 0.8771, 0.6608], ["O", 0.3512, 0.656, 0.6285], ["O", 0.093, 0.3974, 0.8576], ["Sc", 0.8136, 0.0712, 0.7191], ["O", 0.9696, 0.5376, 0.7313], ["O", 0.9997, 0.5207, 0.6299], ["O", 0.077, 0.0984, 0.6784], ["O", 0.9926, 0.7181, 0.7799], ["Sc", 0.0314, 0.2793, 0.7631], ["O", 0.3445, 0.6951, 0.9596], ["O", 0.7618, 0.1404, 0.8324], ["Sc", 0.5105, 0.133, 0.7389], ["Pr", 0.5669, 0.3391, 0.919], ["Sc", 0.8021, 0.6877, 0.8791], ["Pr", 0.5362, 0.6283, 0.7669], ["Sc", 0.3307, 0.4716, 0.6523], ["O", 0.6778, 0.3263, 0.6321], ["Pr", 0.8152, 0.9572, 0.93], ["O", 0.0038, 0.0101, 0.9609], ["O", 0.5009, 0.1645, 0.9747], ["O", 0.7386, 0.6201, 0.7405], ["Sc", 0.1827, 0.6118, 0.8788], ["Sc", 0.5969, 0.1697, 0.8236], ["O", 0.0109, 0.1068, 0.7408], ["Pr", 0.8056, 0.48, 0.7756], ["O", 0.3559, 0.3814, 0.6862], ["O", 0.4395, 0.2162, 0.819], ["O", 0.6182, 0.0589, 0.7175], ["O", 0.8238, 0.1594, 0.6313], ["Pr", 0.3834, 0.9035, 0.9325], ["O", 0.6985, 0.9414, 0.6815], ["O", 0.6193, 0.5874, 0.8582], ["Pr", 0.3374, 0.08, 0.8654], ["O", 0.3043, 0.0744, 0.7534], ["O", 0.6291, 0.3321, 0.7457], ["Sc", 0.5139, 0.8435, 0.7096]]}, "definitions": "The barrier for holes is the channel's valence edge less the insulator's, and that for electrons is the insulator's conduction edge less the channel's. By our own rule, the glass's valence edge passes over one filled level for every 20 anions, which in oxides usually puts it 0.2 to 0.7 eV under the highest, and with nitrogen can put it further. Its conduction edge passes over up to as many empty levels that are spread over fewer than ten atoms.", "run_times": ["r²SCAN and HSE06 on the channel's crystal in our DFT code (4 atoms): 11 s on 16 vCPUs (Intel Xeon).", "melt, quench and vibrations of the glass with PET-MAD, 6 runs (100 atoms): 1,137 to 1,873 s each on 4 vCPUs (AMD EPYC).", "r²SCAN relaxation of the glass in our DFT code, 6 runs (100 atoms): 217 to 840 s each on 16 vCPUs (Intel Xeon).", "levels of the glass in our DFT code, once with HSE06 and twice with dielectric-dependent PBE0, 6 runs (100 atoms): 319 to 1,586 s each on 16 vCPUs (Intel Xeon).", "melt and quench of the insulator on the channel with PET-MAD, 10 runs (282 atoms): 1,145 to 1,337 s each on 16 vCPUs (AMD EPYC).", "r²SCAN relaxation of the stack in our DFT code, 10 runs (372 atoms): 489 to 1,233 s each on 16 vCPUs (Intel Xeon)."]}